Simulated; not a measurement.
{"formula": "Ag5Zn", "space_group": "P-62m", "property": "optical response and colour of a metal", "method": {"name": "r²SCAN", "program": "dft", "known_error": "In our tests on 21 metals, its reflectance near 633 nm missed the measured one by 4 percentage points in the median, but by 19 to 28 in copper, TiN and AuAl₂, and in an earlier test by 38 in VN."}, "notes": ["The spectrum is that of independent particles, without local fields or spin–orbit coupling. The free electrons' damping isn't calculated, but taken as 0.1 eV. The transitions between bands are smeared by 0.1 eV, and their lifetimes, which would smooth peaks and dips, are left out.", "A reflectance is a flat surface's at normal incidence, and the colour is that of its mirror reflection in daylight. They and ε are means over polarisations. The film is free-standing and has that mean ε, and the sunlight is AM1.5G. The sphere is far smaller than the wavelength, and a value for a range is a mean over photon energy.", "r²SCAN puts the filled d bands of Ag too high, so any transitions from them begin too low, in a true metal by some tenths of an eV.", "The lowest plasmon is taken as the first energy at which ε₁ rises through zero with an ε₂ under 2, or under 5 if that zero is sharp."], "values": {"unscreened_plasma_energy_of_free_electrons_eV": 8.35, "least_unscreened_plasma_energy_over_polarisations_eV": 8.1, "polarisation_of_plasmon_and_onset": "none, as they are those of the mean ε", "lowest_plasmon_eV": null, "interband_onset_eV": null, "reflectance_percent": {"450 nm": 89, "550 nm": 92, "633 nm": 92, "650 nm": 92}, "permittivity_at_633_nm": {"ε1": -23, "ε2": 5.1}, "interband_ε2": {"0.5 eV": 46, "0.75 eV": 27, "1 eV": 21, "1.25 eV": 27, "1.5 eV": 15, "2 eV": 3.8, "3 eV": 1.3, "5 eV": 3.8}, "plasmonic_quality_−ε1/ε2_at_633_nm": 4.5, "colour_CIELAB": {"L*": 97, "a*": -1, "b*": 2, "C*": 2}, "sunlight_absorbed_by_an_opaque_piece_percent": 11, "daylight_through_a_10_nm_film_percent": 42, "width_of_hyperbolic_range_eV": 0.0, "absorption_of_a_small_sphere_in_water_um2_per_um3": {"400 to 700 nm": 22, "700 to 1350 nm": 1.3}, "mean_interband_ε2_from_800_to_2500_nm": 26}, "structure": {"cell": {"a": 4.984, "c": 4.672}, "sites": [["Ag", "2c", "1/3", "2/3", 0], ["Ag", "3g", 0.3266, 0, 0.5], ["Zn", "1a", 0, 0, 0]], "relaxed_in": "r²SCAN", "starting_structure": "a calculated one, made by putting other elements into a structure from the Materials Project or the Crystallography Open Database and relaxing it with the learned potential PET-OMat"}, "ground_state": {"method": "r²SCAN", "program": "dft", "energy_above_hull_meV_per_atom": 13, "magnetic_order": "none"}, "notes_on_the_results": {"notes": ["The DFT code found the electrons' ground state again for the spectrum, with its own PAW datasets, at the structure that an earlier build had relaxed. The spectrum's ε₁ includes, at each photon energy, the part from the empty bands above those that are summed, and from the atoms' cores where their datasets allow that.", "The free electrons' plasma energy is 8.35 eV (8.1 across c and 8.8 along c). The mean ε₁ first rises through zero at 7.21 eV, but with an ε₂ of 2.0 that is too damped to count as a plasmon. With such a loss a zero counts only if its width is under a fifth of its energy, and this one's width is 7.13 eV. The mean ε has no plasmon up to 24 eV.", "Up to 8 eV, the mean ε₂ of the transitions between bands has a local peak of 4.2 at 4.1 eV. It is already over 1 at 0.3 eV, the lowest energy that is looked at, so no onset is given.", "At 633 nm, depending on the polarisation, it reflects 91% across c and 94% along c, a contrast of 4 points by the unrounded values.", "Between 0.5 and 5 eV, a small sphere of it in water absorbs with its most prominent peak at 3.28 eV, where its cross-section for each volume is 243 μm² per μm³ and ε is −3.6 + 1.1i for the polarisation that absorbs most. The sphere's plasmon needs ε₁ near −3.5 and a small ε₂.", "From 7.14 eV to 7.26 eV, ε₁ is negative for one polarisation and positive for another. But to count as hyperbolic it has to be larger in size than ε₂ in both, and no such range is 0.05 eV wide. Within that stretch it comes nearest at 7.22 eV, where ε is 0.03 + 2.0i across c and −0.04 + 2.0i along c."]}, "run_times": {"this_property": ["r²SCAN single point with independent-particle optics (6 atoms, 9×9×9 k-mesh, 33 empty bands, k·p interpolation between the k-points): 63 s on 16 vCPUs (Intel Xeon)."]}}